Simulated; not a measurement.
{"property": "migration barrier of a dopant or an impurity", "host": "HfO2", "host_structure": "polar orthorhombic", "guest": "Ca", "defect": "interstitial Ca", "charge": 2, "unpaired_electrons": 0, "choice_of_charge": "Only this charge was tried. It needn't be the stable one at a given Fermi level.", "definition": "The highest point of the lowest path that was found on which the guest can travel without end in at least one direction, counted from the defect's lowest form (a form is a relaxed local minimum), at a fixed charge and spin. As for diffusion in equilibrium, the path needn't pass through that form, though a guest that starts there has to get out of it first. The guest may take a host atom's site while that atom stays beside it (within 3.3 Å for the lowest form, unless the path has a lower one, and about 4.7 Å on the way, or 0.3 Å more in the larger cell). It leaves out the energy to form the defect, and any trapping at others.", "method": "Plane-wave PAW DFT in our DFT code, on the host's r²SCAN lattice, with the supercell fixed and all atoms free. Forms were relaxed from many starts and joined by climbing-image elastic bands, in r²SCAN at 420 eV, in 96 sites with one mean-value k-point. The search then went on from its low forms and hops in 288 sites with the Γ point. In all it took 132 relaxations and 104 bands in r²SCAN. r²SCAN's barrier is from single points on the deciding structures, at 520 eV with one mean-value k-point. HSE06's adds to each of those the change from r²SCAN to HSE06 in the 96-site cell, where both relaxed the forms and the bands. HSE06 had no search of its own. The barrier has no spin polarisation. Single points at 420 eV, with the searches' k-points, then tested the lowest form and the highest saddle against r²SCAN's triplet and, if that lay under 2.5 eV above, against a start with opposite spins. Warnings about magnetism can come from those. A charged cell has a uniform background, and no correction, which would nearly cancel in a barrier. There is no zero-point, thermal, spin–orbit or added dispersion term.", "known_errors": "Against measured barriers of interstitials, r²SCAN missed 13 in covalent semiconductors, mostly silicon, by 0.11 eV on average (at worst 0.75 too low); 5 of H, Li and He in TiO₂, SnO₂ and In₂O₃ by 0.42 eV on average (at worst 1.15 too low); and 10 loosely measured ones, most in nitrides, by 0.43 eV on average (at worst 1.15 too low). HSE06 did about as well. None was of a halogen or in HfO₂, ZrO₂ or Al₂O₃, and a measured barrier can include trapping or be along a harder direction. The search can miss a lower form or path. A second one, with other random starts and twice the effort, moved 3 of 97 barriers by over 0.1 eV. VASP, on the same structures, came within 0.02 eV of 18 r²SCAN barriers of closed-shell defects in hosts with a gap, on average, and 0.11 at worst.", "doubts": ["Some of these results are doubtful; see the notes after them."], "migration_barrier_eV": {"r2SCAN": 2.17, "HSE06": 2.17}, "r2SCAN_barrier_is_for_travel": "along [0 0 1]", "directions": {"about": "These are r²SCAN's as relaxed, and those by extent count from form A. Directions and planes are in the conventional cell, and stand for their equivalents, which together may span more dimensions than one path does. All but the lowest had a lighter search, and so are upper bounds.", "r2SCAN_barriers_by_extent_of_travel_eV": {"along [0 0 1]": 2.17, "within the (0 1 0) plane": 2.3, "in all three dimensions": 2.58}}, "path": {"about": "Structures and energies here are r²SCAN's as relaxed, before the final single points, and energies count from form A. A letter stands for all of a form's copies by symmetry, and a hop may be taken either way. Up to five of the lowest forms are listed, with those on the path. Other atoms than those named may lie well off their sites.", "forms": {"A": {"r2SCAN_energy_eV": 0.0, "is": "Ca between the sites. Nearest to the guest are 6 O at 2.05 to 2.34 Å."}, "B": {"r2SCAN_energy_eV": 0.41, "is": "Ca 0.7 Å from a site of Hf, with a displaced Hf atom 2.7 Å from it. Nearest to the guest are 4 O at 2.08 to 2.28 Å and 2 O at 2.48 to 2.49 Å."}, "C": {"r2SCAN_energy_eV": 0.69, "is": "Ca 0.6 Å from a site of Hf, with a displaced Hf atom 2.7 Å from it. Nearest to the guest are 6 O at 2.09 to 2.42 Å."}, "D": {"r2SCAN_energy_eV": 0.71, "is": "Ca 0.5 Å from a site of Hf, with a displaced Hf atom 2.8 Å from it. Nearest to the guest are 4 O at 2.06 to 2.32 Å."}, "E": {"r2SCAN_energy_eV": 0.81, "is": "Ca 0.3 Å from a site of Hf, with a displaced Hf atom 3.0 Å from it. Nearest to the guest are 7 O at 2.11 to 2.57 Å."}}, "hops": [{"hop": 1, "between": ["A", "A"], "largest_moves": "Ca by 3.3 Å", "r2SCAN_energies_along_it_eV": [0.0, 0.21, 0.6, 1.49, 2.17, 1.77, 1.17, 0.41, 0.11, 0.0], "is_the_highest": true}], "a_sequence_of_hops_that_repeats": [1], "at_the_highest_saddle": "Nearest to the guest are 4 O at 2.05 to 2.25 Å, 1 O at 2.50 Å and 1 Hf at 2.53 Å."}, "r2SCAN_as_relaxed_by_sites_in_the_supercell_eV": {"96": 1.7, "288": 2.17, "96, for the larger cell's form and saddle": 1.7}, "structures": {"about": "The cells are the host's r²SCAN ones. The atoms are those within 4.5 Å of the guest, in Å from it, as r²SCAN relaxed them. The saddle needn't lie beside the lowest form.", "space_group": "Pca2_1 (29)", "conventional_cell_ang": [[5.246, 0.0, 0.0], [0.0, 5.03, 0.0], [0.0, 0.0, 5.059]], "supercell_ang": [[10.493, 0.0, 10.118], [10.493, 0.0, -10.118], [0.0, 15.091, -10.118]], "lowest_form": ["Ca 0.00 0.00 0.00", "O 1.10 1.14 -1.31", "O -1.41 -1.34 0.94", "O -0.90 -1.22 -1.57", "O -0.42 1.48 1.56", "O 1.33 -1.53 1.04", "O -1.61 1.43 -0.91", "O 1.69 -1.40 -1.51", "Hf 0.45 -0.08 2.66", "O 2.11 0.81 1.50", "Hf 0.12 2.76 -0.36", "Hf 0.03 -2.78 -0.19", "Hf -2.80 -0.23 -0.26", "Hf 2.87 -0.19 -0.27", "Hf 0.46 -0.21 -2.95", "O -3.14 0.80 1.53", "O -0.96 -1.24 3.53", "O -0.50 1.47 -3.57", "O 1.47 3.50 0.98", "O -0.52 -3.62 1.57", "Hf -2.21 2.48 2.23", "O 3.62 1.49 -1.01", "O -1.69 -3.59 -1.01", "O -1.16 3.86 0.97", "Hf -2.29 -2.60 2.29", "O 1.71 -1.51 3.58", "O -3.64 -1.62 -1.55", "O 1.68 3.60 -1.56", "O 2.18 0.79 -3.65", "O -1.01 3.91 -1.59", "Hf -2.22 2.46 -2.81", "O -3.94 -1.54 1.00", "O 4.06 -1.21 1.02", "Hf -2.19 -2.56 -2.82", "O -1.15 -1.19 -4.09", "O 1.02 0.84 4.28"], "highest_saddle": ["Ca 0.00 0.00 0.00", "O -0.67 1.78 -0.74", "O 0.96 -1.77 0.46", "O -1.90 -0.92 0.16", "O 0.37 1.09 1.94", "O 2.16 1.20 -0.38", "Hf 2.18 -0.08 1.29", "Hf -1.72 0.27 -1.94", "O -0.53 -1.46 -2.20", "Hf -1.09 -2.68 0.91", "Hf -1.11 2.76 1.00", "O -0.50 -1.55 2.69", "O 0.10 1.14 -2.96", "O 2.06 -0.86 -2.35", "Hf 1.12 2.57 -1.64", "O -3.00 1.23 -0.60", "Hf 1.26 -2.58 -1.64", "O -2.38 1.45 2.02", "O 3.49 -0.95 0.13", "O 0.69 3.56 0.19", "Hf -1.41 0.12 3.38", "Hf -3.77 0.11 0.89", "O 2.24 -0.90 3.09", "O 0.00 -3.92 -0.39", "O 3.08 1.41 2.25", "Hf 3.79 0.16 -1.67", "O -3.26 -0.89 -2.54", "O -3.15 -0.87 2.70", "O 2.76 1.56 -2.89", "O -2.58 1.67 -3.08", "Hf 1.30 2.46 3.40", "O -2.65 -3.54 -0.37", "Hf 1.54 0.18 -4.18", "O 2.67 -3.56 -0.41", "O -0.49 3.64 -2.57", "Hf 1.18 -2.62 3.44", "O -0.44 3.50 2.78"]}, "notes_on_the_results": {"doubts": ["r²SCAN's barrier changed by +0.47 eV from the smaller supercell to the larger, so it may not be converged in the cell's size."]}, "warnings_in_any_run_including_those_set_aside": {"cutoff_below_recommended": "The cutoff of 420 eV is below the recommended 500 eV.", "changed_orbitals": "An atom's p, d or f electrons moved to other orbitals or atoms between two SCF runs.", "barrier_in_doubt": "The path is highest at an end point, so it has no barrier, to the accuracy of force_tolerance.", "neb_end_point": "The last end point is at least 0.376 eV higher than another geometry on the same side of the energy maximum, so the barrier from this end point is underestimated."}, "run_times": ["a first look at one charge, with several r²SCAN relaxations side by side, in our DFT code (97 atoms): 366 s on 16 vCPUs (AMD EPYC).", "a stretch of the search, which is many r²SCAN relaxations and elastic bands, in our DFT code, 6 runs (97 to 289 atoms): 2,080 to 7,261 s each on 16 vCPUs (AMD EPYC).", "r²SCAN single point, in our DFT code, 2 runs (97 atoms): 36 to 40 s each on 16 vCPUs (AMD EPYC).", "r²SCAN single point, at the higher cutoff and on the finer mesh, in our DFT code, 4 runs (289 atoms): 183 to 226 s each on 16 vCPUs (AMD EPYC).", "relaxations in r²SCAN and then in HSE06, in our DFT code (97 atoms): 131 s on 16 vCPUs (AMD EPYC).", "elastic bands in r²SCAN and then in HSE06, with their ends' relaxations, in our DFT code, 3 runs (97 atoms): 733 to 1,121 s each on 16 vCPUs (AMD EPYC).", "HSE06 single point, in our DFT code (97 atoms): 96 s on 16 vCPUs (AMD EPYC).", "r²SCAN single points that test a closed shell against spin-polarised states, in our DFT code, 3 runs (97 to 289 atoms): 76 to 427 s each on 16 vCPUs (AMD EPYC)."]}